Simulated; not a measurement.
{"formula": "Ag", "space_group": "P6_3/mmc", "property": "dilute substitutional solute", "of": {"solute": "Al"}, "method": {"name": "r²SCAN supercell, relaxed in a fixed cell and corrected for its strain", "program": "dft", "known_error": "In pure non-magnetic metals, plain r²SCAN missed 22 measured heats of solution by 0.13 eV on average and up to 0.5, 32 changes of volume by 0.6 Å³ and up to 3.8, with transition metals' the worst, and 18 bindings with a vacancy by 0.07 eV and up to 0.2, and all three heats at saturation were 0.3 to 0.7 eV too high."}, "notes": ["One atom of Al took the place of one of Ag in a supercell of 48 atoms that repeats every 9.5 Å, and the atoms were relaxed in the fixed cell. Each of two unlike sites was calculated.", "An element's sites are numbered in the order in which the structure lists them."], "values": {"replaces": "Ag", "site": ["Ag", "2c", "1/3", "2/3", 0.25], "heat_of_solution_from_its_element_eV": -0.15, "heat_of_solution_at_saturation_eV": 0.16, "change_of_volume_Å3_per_solute_atom": -2.6}, "structure": {"cell": {"a": 2.9, "c": 9.504}, "sites": [["Ag", "2a", 0, 0, 0], ["Ag", "2c", "1/3", "2/3", 0.25]], "relaxed_in": "r²SCAN", "starting_structure": "a calculated one from the Materials Project"}, "ground_state": {"method": "r²SCAN", "program": "dft", "energy_above_hull_meV_per_atom": 0, "magnetic_order": "none"}, "notes_on_the_results": {"notes": ["Its heat of solution on Ag2 is −0.15 eV, counted from fcc Al (space group Fm-3m), so dissolving it gives off heat. The heat would be −0.13 eV on Ag1. At saturation the heat on Ag2 is 0.16 eV, with a chemical potential, counted from the element at 0 K, of −0.31 eV for Al, in equilibrium with elemental Ag and solid Ag₄Al (structure by analogy). That heat depends on how stable solid Ag₄Al really is, for which only a predicted structure was used. The higher the heat at saturation, the less dissolves.", "With the Al on Ag2, relaxing moves the nearest atoms: 12 Ag by 0.03 Å inwards. The Al stays on the site, and as nearest neighbours has 12 Ag at 2.88 Å. By the cell's stress and the host's bulk modulus, each atom of Al would shrink the crystal by 2.6 Å³, or 15% of a mean atom's volume. This state has no moments, and no run started with one on the solute.", "On Ag1 the Al would change the volume by −2.5 Å³, and has 12 Ag at 2.88 Å.", "No site between the atoms was calculated. Each cell was relaxed again after the Al had been pushed 0.3 Å off its place, so that no symmetry could hold it. That gained no more than 0.02 eV. A lower form may still have been missed. Zero-point motion and the entropy of vibrations are left out."]}, "run_times": {"this_property": ["Choice of a supercell: 4 s on 16 vCPUs (AMD EPYC).", "r²SCAN single point (4 atoms, 2,592 k-points): 12 s on 4 vCPUs (AMD EPYC).", "r²SCAN single point, 2 runs (4 atoms, 2,592 k-points): 12 s each on 4 vCPUs (AMD EPYC).", "r²SCAN single point, 4 runs (48 atoms): from 38 s (3×3×3 k-mesh, spin-polarised) to 95 s (6×6×6 k-mesh) on 16 vCPUs (AMD EPYC), summing to 4.1 min.", "r²SCAN relaxation in a fixed cell, 6 runs (48 atoms, 3×3×3 k-mesh): from 19 s (3 steps) to 92 s (4 steps) on 16 vCPUs (AMD EPYC), summing to 4.9 min.", "Together these used 2.5 vCPU-hours.", "Its runs, timed or not, include those on the perfect crystal, but not any shared ones behind its elements' energies and its competing phases."]}}